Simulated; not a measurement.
{"formula": "Pd3GaSn", "space_group": "P2_1/m", "property": "orbital make-up of the electronic states", "method": {"name": "r²SCAN, with Löwdin's projections of the states", "program": "our DFT code", "known_error": "In our tests on 61 crystals, our DFT code and VASP agreed within 0.05 eV on a centre and 1 point on a share nine times in ten, but another choice of orbitals often changes a share by 10 to 60% of itself, and typically moves a centre by 0.1 eV, or by 0.3 for an early metal's d and 0.7 for a metal's p."}, "notes": ["Our DFT code projects the states on free atoms' orbitals, made orthogonal by Löwdin's method, and our own script averages over energy, so counts and shares are approximate.", "A shell's centre is the mean energy of the middle 80% of its filled states, over all its element's atoms, and its marks are the means around their 10% and 90% points. Its count includes its share of the bonds, so a formally empty shell has one too.", "Energies are from the Fermi level, and states are counted down to −12 eV, or −17 for Ga 4s, Ga 4p, Sn 5s and Sn 5p. A shell may have gaps between its marks, so its centre is a mean and needn't be a level. Weight in a distant band can pull a mark far out, and the centre too.", "Densities of states are of both spins, and are converged to about 5%, except beside narrow peaks and in dips. Those at the Fermi level are averaged over about 0.1 eV, so beside a steep edge they take in its tail.", "The rest of the states lies in shells that aren't named, such as most elements' outer s, or in no orbital, as between the atoms. Most metals' empty p shells aren't projected on, so their neighbours' counts and shares take in part of that weight.", "These states are calculated without spin–orbit coupling, which would split Sn 5p."], "caution": "The crystal's structure or ground state is in some doubt; see the notes after the results.", "structure": {"cell": {"a": 7.221, "b": 3.119, "c": 7.511, "beta": 105.09}, "sites": [["Pd", "2e", 0.1603, 0.25, 0.0978], ["Pd", "2e", 0.1955, 0.25, 0.4902], ["Pd", "2e", 0.6601, 0.25, 0.1408], ["Ga", "2e", 1.0401, 0.25, 0.7488], ["Sn", "2e", 0.5652, 0.25, 0.7033]], "relaxed_in": "r²SCAN", "starting_structure": "a calculated one from the Alexandria database"}, "values": {"filled_shells": {"Pd 4d": {"electrons_per_atom": 9.3, "centre_eV": -3.15, "lower_mark_eV": -5.0, "upper_mark_eV": -1.6}, "Ga 4s": {"electrons_per_atom": 1.1, "centre_eV": -7.15, "lower_mark_eV": -8.9, "upper_mark_eV": -2.0}, "Ga 4p": {"electrons_per_atom": 2.1, "centre_eV": -3.75, "lower_mark_eV": -7.0, "upper_mark_eV": -0.7}, "Sn 5s": {"electrons_per_atom": 1.4, "centre_eV": -7.81, "lower_mark_eV": -10.5, "upper_mark_eV": -1.7}, "Sn 5p": {"electrons_per_atom": 2.5, "centre_eV": -3.94, "lower_mark_eV": -7.6, "upper_mark_eV": -0.7}}, "states_at_the_fermi_level_per_eV_per_atom": 0.28, "mean_states_per_eV_per_atom_in_ranges_from_the_fermi_level": {"−1.5 to 0 eV": 0.47, "−0.3 to 0 eV": 0.31, "0 to 0.3 eV": 0.27, "0 to 1.5 eV": 0.27}, "shares_at_the_fermi_level_percent": {"Pd 4d": 39, "Sn 5p": 21, "Ga 4p": 17, "Sn 5s": 7, "Ga 4s": 6, "the rest": 10}, "states_at_the_fermi_level_per_eV_per_atom_of_its_element": {"Pd 4d": 0.18, "Ga 4s": 0.08, "Ga 4p": 0.25, "Sn 5s": 0.095, "Sn 5p": 0.3}}, "ground_state": {"method": "r²SCAN", "program": "our DFT code", "energy_above_hull_meV_per_atom": 80, "magnetic_order": "none"}, "notes_on_the_results": {"notes": ["Within 1.5 eV of the Fermi level the density of states, per eV and atom and averaged over about 0.1 eV, is highest (0.90) at the lower end of that range. Within 1.5 eV of the Fermi level it is lowest (0.25) at +0.60 eV.", "The remaining notes are on the crystal's structure and ground state.", "The crystal's relaxation moved far from the starting structure."]}, "run_times": {"this_property": ["Our DFT code, r²SCAN single point with density of states (10 atoms, 275 k-points, 1,890-point k-mesh for the density of states): 90 s on 16 vCPUs (Intel Xeon)."]}}